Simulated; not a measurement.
{"formula": "C10H14B2CdCl4N2O4", "space_group": "P-1", "property": "point defect", "of": {"defect": "S on O's site", "site": ["O", "2i", 0.198, 0.2047, 0.5034]}, "method": {"name": "r²SCAN+rVV10 supercell at one k-point, searched from several starting structures in PBEsol, corrected for its size, and set against HSE06's band edges", "program": "VASP 6.6.1, with our DFT code for the band edges and the permittivity, and pydefect 0.10.1 for the correction"}, "notes": ["Charges from +2 to −2 were calculated, in a supercell of 111 atoms whose images lie 9.3 Å apart. There, at one mean-value k-point, away from Γ, VASP relaxed 15 defect structures with PBEsol, and then, with r²SCAN+rVV10, the best at each charge that the defect held. A relaxation stops, often at its first step in the second functional, once it is predicted to gain under 4 meV more in the first or 8 meV in the second, and that gain is counted. One that runs out of steps may have up to 50 meV left. The size correction (after Kumagai and Oba) uses a static permittivity of 4.4 to 6.0 by axis. Of two sites it is on the one that is lowest at a charge of 0, by 0.18 eV in PBEsol. Its other charges were started only there, and on another site its levels may differ.", "An electron that might trap itself beside it wasn't sought. Only the nearest neighbours are listed, so longer bonds may be left out.", "The remaining notes are on the crystal's structure and ground state.", "The gap in r²SCAN+rVV10 is typically 20 to 30% too narrow, by our tests."], "caution": "Some of these results are doubtful; see the notes after them.", "values": {"stable_charges": null, "transition_levels": null, "formation_energy_with_fermi_level_at_valence_band_top_eV": null, "formation_energy_with_fermi_level_in_mid_gap_eV": null}, "structure": {"cell": {"a": 3.756, "b": 7.839, "c": 14.106, "alpha": 84.73, "beta": 81.66, "gamma": 79.11}, "sites": [["N", "2i", 0.4742, 0.3855, 0.7794], ["H", "2i", 0.0525, 0.0433, 0.3113], ["H", "2i", 0.1099, 0.1098, 0.5451], ["H", "2i", 0.3062, 0.5107, 0.4519], ["H", "2i", 0.3257, 0.2248, 0.2034], ["H", "2i", 0.399, 0.2821, 0.8232], ["H", "2i", 0.4707, 0.5243, 0.897], ["H", "2i", 0.5124, 0.7512, 0.3394], ["Cd", "1a", 0, 0, 0], ["B", "2i", 0.1851, 0.1916, 0.409], ["C", "2i", 0.3037, 0.345, 0.3378], ["C", "2i", 0.3574, 0.4962, 0.3755], ["C", "2i", 0.3621, 0.3369, 0.2381], ["C", "2i", 0.4678, 0.6306, 0.3156], ["C", "2i", 0.4767, 0.4737, 0.1805], ["O", "2i", 0.0696, 0.0523, 0.3799], ["O", "2i", 0.198, 0.2047, 0.5034], ["Cl", "2i", 0.0953, 0.0449, 0.8088], ["Cl", "2i", 0.3858, 0.2373, 0.0027]], "relaxed_in": "r²SCAN+rVV10", "starting_structure": "a measured one from the Crystallography Open Database"}, "ground_state": {"method": "r²SCAN+rVV10", "program": "our DFT code", "energy_above_hull_meV_per_atom": 184, "magnetic_order": "none"}, "notes_on_the_results": {"notes": ["The band edges are HSE06's, by our DFT code, 3.6 eV apart. Aligned by the mean electrostatic potential, HSE06's valence-band top lies 0.53 eV below r²SCAN+rVV10's, and its conduction-band bottom 0.39 eV above r²SCAN+rVV10's, whose gap is 2.65 eV with the supercell's settings. Unless it is said below, a deep level stays put while those edges move, so its depth changes by that edge's shift.", "The defect's levels aren't settled, since at a charge of +2 a run didn't finish or didn't settle.", "The study goes on without counting those runs of the defect, so none of the numbers below is settled. That leaves no calculated state at a charge of +2, though one there may be stable. It may lie far lower, so any formation energy below may be far too high, and any charge beyond those that were calculated is a guess. As the Fermi level rises through the gap, the defect's charge goes from +1 to 0. (+1/0) lies 0.80 eV above the valence-band top and 2.78 eV below the conduction-band bottom: its hole traps itself on a pair of Cl that were 3.76 Å apart. That comes from the closed shell's own orbital, counted from the band edge, which avoids the self-interaction that spreads such a carrier. This level moves with that edge, so HSE06's shift is no part of its depth. This study doesn't try the perfect crystal, which may trap a hole as deeply by itself.", "At a charge of 0, it has 1 H at 1.36 Å, where O had 1 H at 0.98 Å, and lies 0.4 Å off the site. At a charge of +1 the defect has the trapped hole. It is shared by two Cl, which close from 3.76 to 2.75 Å and hold 50% and 46% of its orbital.", "Formation energy, not settled: 0.74 eV with the Fermi level in mid-gap (−0.05 eV at the valence-band top and 0.74 eV at the conduction-band bottom), with chemical potentials, counted from the elements at 0 K, of 0.00 eV for S and −2.75 eV for O, in equilibrium with elemental C, elemental S, solid CH₄ from the Materials Project, solid HBO₂ from the Materials Project and solid B₂O₃ from the Materials Project. By these energies the crystal can't form from Cl₂, H₂, N₂ and O₂ at 1000 K and 1 bar (−1.20 eV for Cl, −0.71 eV for H, −1.03 eV for N and −1.10 eV for O), so, of the growths that its competing phases allow, the one that needs the least of those gases is taken, whether or not it is the best. Where the energy is below zero, the defect would form until it had moved the Fermi level. These energies put the crystal 184 meV per atom above its competing phases of other formulas, so it is taken as level with them, which narrows the chemical potentials' range or fixes them.", "At a charge of +1 the defect can capture an electron from the conduction-band bottom, which frees 2.78 eV. Its luminescence isn't settled, since its levels aren't, so these numbers are only for information. The atoms then move, by 6.7 amu^½ Å in mass-weighted distance, and give 1.46 eV to phonons, so the emission peaks at 1.32 eV. Of that relaxation, 0.24 eV is the correction for the cell's size, mostly for the ions' polarisation beyond it. The motion and its forces are only those within the cell. By the forces that set off that motion, the phonons' mean energy is 66 meV, and so the Huang–Rhys factor is 22. That makes the band 0.73 eV wide at half its height in the cold, and 0.79 eV at 300 K. The two states' parabolas cross 0.30 eV up, which is the classical barrier to capture without light. Any error in HSE06's gap passes into these energies.", "At a charge of +2 at least one starting structure didn't settle, or rearranged the whole cell, and is left out."], "on_the_method": {"known_error": "This sort of defect wasn't checked systematically, but donors' levels deeper than 0.1 eV were 0.4 eV from measured ones on average, and anion vacancies' 0.6 eV; formation energies were 0.5 eV off for Schottky and Frenkel pairs, nearly all in halides, and a like calculation of neutral oxygen vacancies was 0.8 eV off."}}, "run_times": {"this_property": ["Our DFT code, r²SCAN single point, 2 runs (37 atoms): 8 s (24 k-points) and 15 s (108 k-points) on 16 vCPUs (AMD EPYC).", "Our DFT code, r²SCAN single point with band energies, 3 runs (37 atoms, 24 k-points): from 8 s (bands at 15 k-points) to 13 s (bands at 94 k-points) on 16 vCPUs (AMD EPYC), summing to 30 s.", "Our DFT code, HSE06 single point with band energies (37 atoms, 24 k-points, bands at 4 k-points): 4.9 min on 16 vCPUs (AMD EPYC).", "Our DFT code, r²SCAN single point with band energies (37 atoms, 56 k-points, bands at 4 k-points): 7 s on 16 vCPUs (AMD EPYC).", "Our DFT code, r²SCAN DFPT Γ-point phonons, permittivity and Born charges with their ground state (37 atoms, 42 k-points, further k-points of its own for the field's response): 89 s on 16 vCPUs (AMD EPYC).", "pydefect, finite-size charge corrections, 15 runs: 2 to 8 s each on 4 vCPUs (AMD EPYC), summing to 57 s.", "Its runs, timed or not, include those on the perfect crystal, and any on an element, but not those behind its hull of competing phases."]}}